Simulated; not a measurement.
{"formula": "Y5Pd4Au", "space_group": "P4/mmm", "property": "orbital make-up of the electronic states", "method": {"name": "r²SCAN, with Löwdin's projections of the states", "program": "our DFT code", "known_error": "In our tests on 61 crystals, our DFT code and VASP agreed within 0.05 eV on a centre and 1 point on a share nine times in ten, but another choice of orbitals often changes a share by 10 to 60% of itself, and typically moves a centre by 0.1 eV, or by 0.3 for an early metal's d and 0.7 for a metal's p."}, "notes": ["Our DFT code projects the states on free atoms' orbitals, made orthogonal by Löwdin's method, and our own script averages over energy, so counts and shares are approximate.", "A shell's centre is the mean energy of the middle 80% of its filled states, over all its element's atoms, and its marks are the means around their 10% and 90% points. Its count includes its share of the bonds, so a formally empty shell has one too.", "Energies are from the Fermi level, and states are counted down to −12 eV, or −17 for Y 4d. A shell may have gaps between its marks, so its centre is a mean and needn't be a level. Weight in a distant band can pull a mark far out, and the centre too.", "Densities of states are of both spins, and are converged to about 5%, except beside narrow peaks and in dips. Those at the Fermi level are averaged over about 0.1 eV, so beside a steep edge they take in its tail.", "The rest of the states lies in shells that aren't named, such as most elements' outer s, or in no orbital, as between the atoms. Most metals' empty p shells aren't projected on, so their neighbours' counts and shares take in part of that weight.", "The d shell of Y is wide enough to take in part of the neighbours' states, so its weight in the filled states and at the Fermi level can be too high.", "These states are calculated without spin–orbit coupling, which would split Au 5d."], "structure": {"cell": {"a": 3.512, "c": 17.62}, "sites": [["Y", "1a", 0, 0, 0], ["Y", "2g", 0, 0, 0.1981], ["Y", "2g", 0, 0, 0.3962], ["Pd", "2h", 0.5, 0.5, 0.0989], ["Pd", "2h", 0.5, 0.5, 0.2971], ["Au", "1d", 0.5, 0.5, 0.5]], "relaxed_in": "r²SCAN", "starting_structure": "a calculated one from the Alexandria database"}, "values": {"filled_shells": {"Y 4d": {"electrons_per_atom": 2.0, "centre_eV": -2.43, "lower_mark_eV": -4.7, "upper_mark_eV": -0.3}, "Pd 4d": {"electrons_per_atom": 9.3, "centre_eV": -3.39, "lower_mark_eV": -4.1, "upper_mark_eV": -2.5}, "Au 5d": {"electrons_per_atom": 9.6, "centre_eV": -5.26, "lower_mark_eV": -5.7, "upper_mark_eV": -4.2}}, "states_at_the_fermi_level_per_eV_per_atom": 0.58, "mean_states_per_eV_per_atom_in_ranges_from_the_fermi_level": {"−1.5 to 0 eV": 0.47, "−0.3 to 0 eV": 0.57, "0 to 0.3 eV": 0.64, "0 to 1.5 eV": 0.93}, "shares_at_the_fermi_level_percent": {"Y 4d": 58, "Pd 4d": 12, "Au 5d": 2, "the rest": 28}, "states_at_the_fermi_level_per_eV_per_atom_of_its_element": {"Y 4d": 0.67, "Pd 4d": 0.18, "Au 5d": 0.094}}, "ground_state": {"method": "r²SCAN", "program": "our DFT code", "energy_above_hull_meV_per_atom": 39, "magnetic_order": "none"}, "notes_on_the_results": {"notes": ["Within 1.5 eV of the Fermi level the density of states, per eV and atom and averaged over about 0.1 eV, is highest (1.56) at +1.25 eV. It stays above half of that from +0.63 to +1.48 eV. Within 1.5 eV of the Fermi level it is lowest (0.37) at −1.20 eV."]}, "run_times": {"this_property": ["Our DFT code, r²SCAN single point with density of states (10 atoms, 300 k-points, 1,444-point k-mesh for the density of states): 19 s on 16 vCPUs (AMD EPYC)."]}}